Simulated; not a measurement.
{"formula": "NaBeCrS3", "space_group": "Cmcm", "property": "magnetic ground state among collinear orders", "method": {"name": "r²SCAN", "program": "dft", "known_error": "On insulators without a U in our tests, it told rightly whether a magnet has a net moment or is an antiferromagnet in 124 of 135, missed measured ordered moments by 0.4 μB on average, and gave an order to 9 of 22 that really have none. Its competing phases and elements may have used any of our builds. Put on one zero, their energies agreed within 0.13 meV per atom in nine of ten, but about one magnetic run in fifty ended in another state."}, "notes": ["The moments are spins alone, and a site's is that within a sphere whose radius is about 0.4 of its atom's shortest bond."], "caution": "Some of these results are doubtful; see the notes after them.", "values": {"magnetic_order": "antiferromagnetic", "kind_of_order_is_decided_in_this_method": true, "net_moment_μB_per_formula_unit": 0.0, "site_moments_μB": {"Cr": [2.76, -2.76]}, "list_of_orders": [{"order": "the ground state's order (spins opposed in none of the Cr–Cr pairs at 3.52 Å, all at 4.66 Å and none at 6.63 Å)", "energy_meV_per_magnetic_atom": -3.0}, {"order": "spins opposed in none of the Cr–Cr pairs at 3.52 Å, all at 4.66 Å and all at 6.63 Å", "energy_meV_per_magnetic_atom": -2.6}, {"order": "parallel spins", "energy_meV_per_magnetic_atom": 0}, {"order": "spins opposed in none of the Cr–Cr pairs at 3.52 Å, none at 4.66 Å and all at 6.63 Å", "energy_meV_per_magnetic_atom": 0.3}]}, "structure": {"cell": {"a": 3.516, "b": 12.792, "c": 9.321}, "sites": [["Na", "4c", 0, 0.2532, 0.25], ["Be", "4c", 0, 0.5332, 0.25], ["Cr", "4a", 0, 0, 0], ["S", "4c", 0, 0.9341, 0.25], ["S", "8f", 0, 0.3793, 0.5638]], "relaxed_in": "r²SCAN", "starting_structure": "a calculated one from the Open Quantum Materials Database"}, "ground_state": {"method": "r²SCAN", "program": "dft", "energy_above_hull_meV_per_atom": 73}, "notes_on_the_results": {"notes": ["By their coarse meshes of k-points, the list's energies can be several meV off.", "Spins are parallel out to 3.52 Å, and opposed in all of the Cr–Cr pairs at 4.66 Å and in all at 5.84 Å. The spins form alternating (001) layers, 4.7 Å apart. The pairs that S bridges at over 140° are Cr–S–Cr at 4.66 Å (140°), all opposed.", "This is the lowest state found from ten collinear starts. The list's distances and energies, per Cr, are from rougher runs with fewer k-points, on the structure relaxed from parallel spins. With the full k-points, and relaxed only where that promised a gain, this state lies 2.9 meV per Cr below parallel spins. Relaxing this order promised next to no gain, so its structure is the one to which the parallel start relaxed. The list leaves out further states, from +0.3 up.", "Without a U, the gap in r²SCAN of a compound with moments on an open d shell can be several times too narrow."]}}